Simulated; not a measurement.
{"formula": "CrNi14Al", "space_group": "P4/mmm", "property": "relaxed structure and formation energy", "method": {"name": "r²SCAN", "program": "dft", "known_error": "On magnetic metals in our tests, it missed measured formation enthalpies by 0.08 eV per atom and volumes by 2% on average. Its competing phases and elements may have used any of our builds. Put on one zero, their energies agreed within 0.13 meV per atom in nine of ten, but about one magnetic run in fifty ended in another state."}, "notes": ["A learned potential took the relaxation's first steps, and DFT finished it. No distortion of lower symmetry was looked for, except any that an order of spins or orbitals brings, so the crystal may be unstable against one.", "The hull is built from a list of measured and predicted phases of these elements, in the same method. Most of those were relaxed by a learned potential and then loosely by DFT, which in a few left the potential's cell as it was.", "In our tests the cohesive energies of 22 transition metals missed by 0.4 eV per atom on average, and a compound carries its elements' errors in proportion.", "The states at the Fermi level are averaged over about 0.1 eV.", "A label such as Ni1 counts that element's sites, in the structure's order.", "The formation energy is relative to antiferromagnetic bcc Cr, ferromagnetic fcc Ni and fcc Al.", "Our list of phases has no other structure of this formula, so none was compared.", "r²SCAN puts the magnetic metals Cr, Fe and Co too low in energy beside many of their compounds, so one that has been made can seem unstable, most of all where that element is among its competing phases. In our tests, the formation energies of CoSb, Co₂P, Zr₂Co, HfCo₂, FeGe, FeSi and Cr₃Si lay about 0.1 to 0.2 eV per atom above measured ones, but those of Pt's alloys with Cr or Fe (CrPt₃, FePt, FePt₃ and Fe₃Pt) lay about as far below.", "r²SCAN can give a metal moments that are too large, or that the real one lacks, and can choose the wrong order."], "values": {"formation_energy_eV_per_atom": -0.085, "energy_above_hull_meV_per_atom": 21, "cohesive_energy_eV_per_atom": 4.6, "band_gap_eV": 0.0, "states_at_fermi_level_per_eV_per_atom": 0.95, "unenhanced_sommerfeld_coefficient_mJ_per_K2_per_mol_of_atoms": 2.25, "density_g_per_cm3": 8.67, "volume_Å3_per_atom": 10.78, "magnetic_order": "ferrimagnetic", "kind_of_order_is_decided_in_this_method": true, "net_moment_μB_per_formula_unit": 5.2, "dimensions_of_bonding": 3, "is_polar": false, "nearest_neighbours_Å": {"Ni–Ni": 2.46, "Cr–Ni": 2.48, "Ni–Al": 2.48}, "neighbours": {"Cr": "12 Ni (4 at 2.48 and 8 at 2.50 Å) [cuboctahedron]", "Ni1, Ni2 and Ni3": "12 Ni at 2.46 to 2.48 Å [cuboctahedron]", "Ni4": "2 Cr at 2.48 Å, 2 Al at 2.48 Å and 8 Ni at 2.50 Å [cuboctahedron]", "Ni5": "10 Ni at 2.46 to 2.50 Å, 1 Cr at 2.50 Å and 1 Al at 2.50 Å [cuboctahedron]", "Al": "12 Ni (4 at 2.48 and 8 at 2.50 Å) [cuboctahedron]"}, "shortest_distances_of_other_pairs_Å": {"Cr–Al": 3.5}, "lowest_mixture_of_other_formulas": [{"formula": "Ni", "share_of_atoms": 0.688}, {"formula": "Ni3Al", "space_group": "Pm-3m", "share_of_atoms": 0.25, "formation_energy_eV_per_atom": -0.424, "structure_is_from": "the Materials Project"}, {"formula": "Cr", "share_of_atoms": 0.062}], "energy_above_that_mixture_meV_per_atom": 21}, "structure": {"cell": {"a": 4.953, "c": 7.03}, "sites": [["Cr", "1a", 0, 0, 0], ["Ni", "1b", 0, 0, 0.5], ["Ni", "1d", 0.5, 0.5, 0.5], ["Ni", "2e", 0, 0.5, 0.5], ["Ni", "2f", 0, 0.5, 0], ["Ni", "8r", 0.2497, 0.2497, 0.2543], ["Al", "1c", 0.5, 0.5, 0]], "relaxed_in": "r²SCAN", "before_relaxation": {"source": "a calculated one from the Alexandria database", "space_group": "P4/mmm", "cell": {"a": 5.003, "c": 7.041}, "sites": [["Cr", "1a", 0, 0, 0], ["Ni", "1b", 0, 0, 0.5], ["Ni", "1d", 0.5, 0.5, 0.5], ["Ni", "2e", 0, 0.5, 0.5], ["Ni", "2f", 0, 0.5, 0], ["Ni", "8r", 0.2484, 0.2484, 0.2512], ["Al", "1c", 0.5, 0.5, 0]]}}, "notes_on_the_results": {"notes": ["The relaxed crystal is itself among the listed phases, one from Alexandria."]}, "run_times": {"relaxation_and_ground_state": ["The learned potential PET-OMat, first guess at the structure, which DFT may not use (16 atoms): 13 s on 4 vCPUs (AMD EPYC).", "r²SCAN single point, 9 runs (16 atoms): from 21 s (64 k-points, spin-polarised) to 60 s (250 k-points, spin-polarised, light settings) on 4 vCPUs (Intel Xeon), summing to 6.6 min.", "r²SCAN single point, 5 runs (spin-polarised): from 23 s (16 atoms, 1,210 k-points) to 77 s (64 atoms, 64 k-points, light settings) on 16 vCPUs, summing to 3.7 min.", "r²SCAN relaxation, 2 runs (16 atoms, 216 k-points, spin-polarised): 12 s (4 steps) and 15 s (6 steps) on 16 vCPUs (AMD EPYC).", "r²SCAN single point, 6 runs (spin-polarised, light settings): from 42 s (32 atoms, 96 k-points) to 7.7 min (64 atoms, 64 k-points) on 16 vCPUs (Intel Xeon), summing to 20 min.", "r²SCAN single point with band energies (16 atoms, 1,210 k-points, bands at 144 k-points, spin-polarised): 1.7 min on 16 vCPUs (Intel Xeon).", "Together these used 7.4 vCPU-hours."]}}